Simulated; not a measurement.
{"formula": "YPt2Si2", "space_group": "P4/nmm", "property": "plasma frequency and Fermi velocity", "method": {"name": "r²SCAN", "program": "The DFT code and BoltzTraP2 26.3.1", "known_error": "In our tests on 28 metals, its plasma frequencies missed the measured ones by 13% in the median and were mostly too high, most of all in the magnets Fe and FeSn, at 1.7 and 2.6 times the measured."}, "notes": ["BoltzTraP2 interpolated the bands from 765 irreducible k-points. The sums over the Fermi surface are at 300 K, without spin–orbit coupling. The plasma frequency is Drude's, unscreened. All electrons are taken to have one mean free path λ, which isn't calculated. Correlations that make electrons heavier are left out."], "values": {"plasma_frequency_eV": 4.98, "rms_fermi_velocity_1e5_m_per_s": 6.03, "resistivity_times_mean_free_path_1e-16_ohm_m2": 12.5, "lowest_plasma_frequency_eV": 3.88, "highest_plasma_frequency_eV": 5.45, "resistivity_times_mean_free_path_along_best_axis_1e-16_ohm_m2": 10.4, "resistivity_times_mean_free_path_along_worst_axis_1e-16_ohm_m2": 20.2}, "structure": {"origin_choice": 2, "cell": {"a": 4.171, "c": 9.857}, "sites": [["Y", "2c", 0.25, 0.25, 0.253], ["Pt", "2a", 0.75, 0.25, 0], ["Pt", "2c", 0.25, 0.25, 0.6243], ["Si", "2b", 0.75, 0.25, 0.5], ["Si", "2c", 0.25, 0.25, 0.8663]], "relaxed_in": "r²SCAN", "starting_structure": "a calculated one from the Materials Project"}, "ground_state": {"method": "r²SCAN", "program": "dft", "energy_above_hull_meV_per_atom": 0, "magnetic_order": "none"}, "notes_on_the_results": {"notes": ["The plasma frequency is 5.45 eV in the ab plane and 3.88 along c, with a root mean square of 4.98.", "The resistivity times λ is 10.4 × 10⁻¹⁶ Ω m² in the ab plane and 20.2 along c, with a harmonic mean of 12.5."]}, "run_times": {"this_property": ["r²SCAN single point with band energies (10 atoms, 256 k-points, bands at 56 k-points): 8 s on 4 vCPUs (AMD EPYC).", "r²SCAN single point with band energies, 6 runs (10 atoms, 256 k-points): from 6 s (bands at 126 k-points) to 21 s (bands at 765 k-points) on 16 vCPUs, summing to 79 s.", "BoltzTraP2, band interpolation and Boltzmann transport, 4 runs (10 atoms, 6 bands): from 5 s (126 irreducible k-points) to 9 s (765 irreducible k-points) on 4 vCPUs (AMD EPYC), summing to 26 s.", "Together these used 23 vCPU-minutes."]}}